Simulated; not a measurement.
{"formula": "BaNb2O4", "space_group": "Pbcm", "property": "dielectric response", "method": {"name": "r²SCAN perturbation theory, at 0 K", "program": "dft", "known_error": "In our tests against measurements, in r²SCAN, electronic permittivities over 5, in transition metals' compounds, were typically 16% too high (12 crystals), and static ones under 20 in those compounds were 13% off (10, mostly measured at room temperature)."}, "notes": ["In our tests on crystals that have gaps under 1.5 eV and no Pb or Bi, the electronic permittivity was up to 40% off.", "The indices and the reflectance, at normal incidence, hold well below the gap and above the vibrations, and the polarisability is by Clausius and Mossotti's relation. A single permittivity is a mean over directions, and the single index and the reflectance follow from the mean electronic permittivity. The principal indices are listed lowest first, and the birefringence is their spread.", "Tensors have x along a and y in the plane of a and b, and a Born tensor is that of the atom at its site's listed position, with a row for each direction of the field. An element's sites are numbered in the structure's order.", "The listed frequencies are harmonic, at Γ and transverse, with each degenerate set given once. Stability away from Γ wasn't calculated."], "caution": "Some of these results are doubtful; see the notes after them.", "values": {"static_permittivity": 13.5, "electronic_permittivity": 8.41, "ionic_permittivity": 5.06, "refractive_index": 2.9, "principal_refractive_indices": [2.271, 3.162, 3.176], "birefringence": 0.906, "reflectance_below_the_gap": 0.237, "electronic_polarisability_Å3_per_formula_unit": 17.0, "static_permittivity_tensor": [[14.2, 0, 0], [0, 10.6, 0], [0, 0, 15.6]], "electronic_permittivity_tensor": [[10.1, 0, 0], [0, 5.16, 0], [0, 0, 10.0]], "born_charges_e": [{"site": "Ba", "mean": 3.1, "tensor": [[2.17, -0.02, 0], [0.03, 5.11, 0], [0, 0, 2.03]]}, {"site": "Nb1", "mean": 2.09, "tensor": [[2.48, 0, 0], [0, 1.16, 0.28], [0, 0.33, 2.63]]}, {"site": "Nb2", "mean": 2.06, "tensor": [[2.63, -0.15, 0], [-0.1, 1.08, 0], [0, 0, 2.48]]}, {"site": "O1", "mean": -1.83, "tensor": [[-1.9, 0.24, 0], [0.28, -1.77, 0], [0, 0, -1.81]]}, {"site": "O2", "mean": -1.79, "tensor": [[-1.94, 0.44, 0], [0.27, -1.76, 0], [0, 0, -1.68]]}, {"site": "O3", "mean": -1.82, "tensor": [[-1.72, -0.02, 0.08], [0, -1.91, 0.06], [0.1, 0.05, -1.82]]}], "infrared_active_frequencies_cm-1": [71, 74, 91, 182, 186, 224, 239, 242, 251, 269, 335, 348, 400, 410, 415, 418, 419, 440, 450, 454, 461, 462, 468, 470, 475, 508, 536, 546, 575, 621, 638], "permittivity_that_each_adds": [1.07, 0.0, 0.57, 1.45, 0.0, 0.0, 0.0, 0.0, 0.02, 0.02, 0.0, 0.0, 0.0, 0.0, 0.2, 0.29, 0.01, 0.4, 0.37, 0.09, 0.0, 0.0, 0.04, 0.0, 0.11, 0.0, 0.08, 0.01, 0.0, 0.32, 0.0], "other_optical_frequencies_cm-1": [33, 52, 58, 105, 109, 112, 116, 120, 124, 145, 229, 240, 247, 248, 263, 264, 269, 328, 328, 336, 348, 394, 394, 399, 410, 413, 413, 414, 419, 420, 434, 436, 440, 444, 449, 452, 453, 457, 458, 465, 470, 472, 499, 507, 511, 518, 536, 553, 637, 682], "highest_polar_longitudinal_frequency_cm-1": 680}, "structure": {"cell": {"a": 5.12, "b": 13.248, "c": 5.907}, "sites": [["Ba", "4d", 0.2085, 0.0038, 0.25], ["Nb", "4c", 0.3481, 0.25, 0], ["Nb", "4d", 0.1533, 0.748, 0.25], ["O", "4d", 0.4815, 0.6519, 0.25], ["O", "4d", 0.4882, 0.8451, 0.25], ["O", "8e", 0.0127, 0.1513, 0.5045]], "relaxed_in": "r²SCAN", "starting_structure": "a guess, made by putting other elements into another crystal's structure, and relaxing or resizing it with learned potentials"}, "ground_state": {"method": "r²SCAN", "program": "dft", "energy_above_hull_meV_per_atom": 44, "magnetic_order": "none"}, "notes_on_the_results": {"notes": ["The k-mesh may be coarse for the vibrations. It wasn't refined further, since a small error in their forces would change the static permittivity by under 4%.", "The least direct gap is only 1.00 eV in r²SCAN, whose gaps are usually too narrow, so the electronic permittivity and the figures that grow with it may be too large. In our tests r²SCAN's ε∞ was 7% above measurement in GaAs, but 29% in Cu₂O, whose band edge has d states.", "Of the 5.06 that the ions add to the mean permittivity, 1.45 comes from the vibration at 182 cm⁻¹ (kinetic energy 62% Ba, 26% Nb and 12% O), 1.07 from that at 71 cm⁻¹ (64% Ba and 28% Nb) and 0.57 from that at 91 cm⁻¹ (63% Ba and 29% Nb). The polar vibrations' mean frequency, weighted by what each adds and taken over inverse squares, is 122 cm⁻¹.", "The lowest optical vibration's kinetic energy is 75% Nb and 25% O, and the highest one's 80% O and 20% Nb.", "The structure's symmetry forbids piezoelectricity.", "The remaining notes are on the crystal's structure and ground state.", "At its size, the gap in r²SCAN is typically 20 to 40% too narrow, by our tests, and can be under half the real one."]}, "run_times": {"this_property": ["r²SCAN DFPT Γ-point phonons, permittivity and Born charges with their ground state (28 atoms, 60 k-points, further k-points of its own for the field's response): 2.8 min on 16 vCPUs (AMD EPYC)."]}}